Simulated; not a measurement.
{"formula": "K2Cu(C2O4)2·4H2O", "space_group": "P2_1/c", "property": "band gap and magnetic moments under pressure", "method": {"name": "r²SCAN+rVV10, from cells of slightly less and more volume with the shape and atoms relaxed, at 0 K", "program": "dft", "known_error": "In our tests of r²SCAN on nine mostly stiff crystals without moments, the gap's dE/d ln V was on average 1.0 eV from the measured one and its dE/dP 7 meV per GPa, though a soft crystal's error per GPa can be many times that, and those tests say nothing of a magnet's slopes."}, "notes": ["Its molecules, chains or layers are only weakly bound to one another, so the modulus, and any slope per GPa, is rough.", "The remaining notes are on the crystal's structure and ground state.", "r²SCAN binds monovalent Cu in oxides too weakly against divalent Cu and the metal, by about 0.1 eV for each Cu atom in our test against measurement. So it makes Cu₂O unstable against CuO and Cu, though the real one is stable.", "Without a U, the gap in r²SCAN+rVV10 of a compound with moments on an open d shell can be several times too narrow.", "r²SCAN+rVV10 can choose the wrong magnetic order, or give one to a crystal that really has none."], "caution": "Some of these results are doubtful; see the notes after them.", "structure": {"cell": {"a": 3.62, "b": 14.582, "c": 11.067, "beta": 105.61}, "sites": [["K", "4e", 0.2548, 0.1361, 0.5114], ["Cu", "2a", 0, 0, 0], ["H", "4e", 0.1768, 0.7125, 0.3379], ["H", "4e", 0.3562, 0.6814, 0.4723], ["H", "4e", 0.4697, 0.1289, 0.2588], ["H", "4e", 0.4733, 0.7321, 0.2007], ["C", "4e", 0.0558, 0.523, 0.7474], ["C", "4e", 0.2208, 0.0977, 0.8243], ["O", "4e", 0.139, 0.5196, 0.8625], ["O", "4e", 0.1798, 0.0319, 0.1761], ["O", "4e", 0.1913, 0.7289, 0.4242], ["O", "4e", 0.2978, 0.0926, 0.9444], ["O", "4e", 0.3562, 0.1547, 0.7663], ["O", "4e", 0.3477, 0.6722, 0.1902]], "relaxed_in": "r²SCAN+rVV10", "starting_structure": "a calculated one from the Materials Project"}, "values": {"gap_slope_with_pressure_meV_per_GPa": 7.5, "gap_slope_with_log_volume_eV": -0.18, "least_direct_gap_slope_with_log_volume_eV": 0.71, "log_moment_slope_with_log_volume": null, "hydrostatic_bulk_modulus_GPa": 23.7}, "ground_state": {"method": "r²SCAN+rVV10", "program": "dft", "energy_above_hull_meV_per_atom": 51, "band_gap_eV": 1.9, "magnetic_order": "ferromagnetic", "kind_of_order_is_decided_in_this_method": false}, "notes_on_the_results": {"notes": ["With 2% less and more volume (steps of 0.02 in ln V), and the shape and atoms relaxed, in the same magnetic order, the pressure changes by +0.50 and −0.45 GPa, which is a bulk modulus of 23.7 GPa. Each 1% of volume changes a by 0.75%, b by 0.09% and c by 0.19%, and the angles too.", "The r²SCAN+rVV10 gap changes by +3 meV when squeezed and by −4 meV when stretched, so dE/d ln V is −0.18 eV and dE/dP is 7.5 meV per GPa.", "The least direct gap changes by −15 meV when squeezed and by +14 meV when stretched, so its dE/d ln V is 0.71 eV and its dE/dP is −30.1 meV per GPa.", "The moments are too weak for a slope, at 0.043 μB per atom. From the squeezed cell to the stretched one, the integral of the spin density's size is 0.043, 0.043 and 0.043 μB per atom.", "A slope of under 1 eV in the volume is within the method's error, so even its sign is unsure.", "The remaining notes are on the crystal's structure and ground state.", "The magnetic order is undecided, since the lowest states are too close to rank with confidence."]}, "run_times": {"this_property": ["r²SCAN+rVV10 relaxation in a fixed cell, 7 runs (54 atoms, 72 k-points, spin-polarised): from 41 s (1 step) to 2.0 min (7 steps) on 16 vCPUs (AMD EPYC), summing to 11 min.", "r²SCAN+rVV10 single point with band energies, 3 runs (54 atoms, 72 k-points, bands at 33 k-points, spin-polarised): 47 to 50 s each on 16 vCPUs (AMD EPYC), summing to 2.5 min.", "Together these used 3.6 vCPU-hours."]}}